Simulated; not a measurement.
{"formula": "GaSiAsS", "space_group": "P3m1", "property": "phonon spectrum", "method": {"name": "harmonic phonons by finite displacements in r²SCAN+rVV10", "program": "The DFT code for the forces and phonopy 4.13 for the interpolation, with our own scripts for the force constants and sums", "known_error": "In our tests of r²SCAN on insulators without moments, the highest optical frequency at Γ, without any longitudinal shift, was typically 1.3% from the measured one (91 crystals) and the entropy at 298 K 1.2% (62), with nine in ten within about 6 and 4%, but one soft polar mode was 30% too low."}, "notes": ["The force constants are from frozen waves at 8 distinct wavevectors, on a superlattice that is at least 14 Å across.", "The LO–TO splitting is from Born charges and ε∞ found by perturbation theory with r²SCAN.", "The sums over the modes are given whether or not the crystal survives to each temperature, and leave out anharmonicity and thermal expansion.", "An instability between the calculated wavevectors could be missed, as could a weak one to a uniform strain.", "The Debye temperature is that of a Debye spectrum with the same mean frequency, and can lie far from the usual one, which rests on the sound waves.", "The dispersion's lines are in the reciprocal axes of the conventional cell, and run from Γ up to the wave that doubles the primitive cell. A point with * is interpolated, which is least sure for the lowest branches, and can make a real mode imaginary. At ζ = 0 the longitudinal modes have their shift for that direction.", "The remaining notes are on the crystal's structure and ground state.", "The gap in r²SCAN+rVV10 is typically 20 to 30% too narrow, by our tests."], "structure": {"cell": {"a": 3.645, "c": 7.796}, "sites": [["Ga", "1a", 0, 0, 0], ["Si", "1a", 0, 0, 0.306], ["As", "1b", "1/3", "2/3", 0.4453], ["S", "1c", "2/3", "1/3", 0.8679]], "relaxed_in": "r²SCAN+rVV10", "starting_structure": "a calculated one from the Alexandria database"}, "values": {"has_imaginary_modes": false, "highest_frequency_cm-1": 459, "optical_frequencies_at_gamma_cm-1": [76, 76, 171, 285, 285, 319, 387, 387, 459], "frequencies_at_zone_boundary_cm-1": {"A": [21, 21, 38, 75, 75, 165, 285, 285, 328, 387, 387, 459], "L": [74, 88, 113, 118, 168, 212, 288, 294, 334, 366, 400, 450], "M": [81, 91, 108, 117, 165, 211, 288, 294, 333, 366, 399, 450]}, "dispersion_cm-1": {"(ζ, 0, 0)": {"ζ = 0": [0, 0, 0, 76, 76, 171, 285, 310, 319, 387, 397, 459], "ζ = 1/8*": [27, 42, 72, 87, 110, 167, 285, 299, 327, 382, 396, 453], "ζ = 1/4": [60, 74, 106, 111, 150, 173, 283, 286, 337, 371, 394, 447], "ζ = 3/8*": [80, 89, 109, 116, 162, 200, 287, 287, 337, 366, 395, 449], "ζ = 1/2": [81, 91, 108, 117, 165, 211, 288, 294, 333, 366, 399, 450]}, "(ζ, ζ, 0)": {"ζ = 0": [0, 0, 0, 76, 76, 171, 285, 310, 319, 387, 397, 459], "ζ = 1/6*": [62, 98, 107, 130, 148, 176, 280, 292, 335, 371, 389, 444], "ζ = 1/4": [86, 102, 119, 152, 162, 194, 283, 301, 329, 370, 379, 440], "ζ = 1/3*": [99, 106, 118, 153, 177, 197, 282, 308, 323, 369, 371, 437], "ζ = 1/2": [81, 91, 108, 117, 165, 211, 288, 294, 333, 366, 399, 450]}, "(0, 0, ζ)": {"ζ = 0": [0, 0, 0, 76, 76, 171, 285, 285, 327, 387, 387, 459], "ζ = 1/8*": [8, 8, 14, 76, 76, 170, 285, 285, 327, 387, 387, 459], "ζ = 1/4*": [15, 15, 26, 75, 75, 168, 285, 285, 327, 387, 387, 459], "ζ = 3/8*": [19, 19, 35, 75, 75, 166, 285, 285, 328, 387, 387, 459], "ζ = 1/2": [21, 21, 38, 75, 75, 165, 285, 285, 328, 387, 387, 459]}}, "density_of_states": {"bin_width_cm-1": 25, "percent_of_modes": [0, 2, 4, 11, 14, 4, 9, 4, 2, 0, 0, 15, 2, 8, 7, 9, 0, 7, 1]}, "mean_frequency_cm-1": 237, "mean_frequency_by_element_cm-1": {"Ga": 173, "Si": 346, "As": 172, "S": 258}, "debye_temperature_of_the_mean_frequency_K": 455, "widest_gap_cm-1": 68, "branch_groups": [{"branches": 6, "range_cm-1": [0, 212], "kinetic_energy_percent": {"As": 42, "Ga": 36, "S": 13}}, {"branches": 2, "range_cm-1": [280, 310], "kinetic_energy_percent": {"S": 69, "Ga": 27}}, {"branches": 1, "range_cm-1": [319, 338], "kinetic_energy_percent": {"S": 78, "Ga": 17}}, {"branches": 2, "range_cm-1": [366, 400], "kinetic_energy_percent": {"Si": 80, "As": 18}}, {"branches": 1, "range_cm-1": [437, 459], "kinetic_energy_percent": {"Si": 78, "Ga": 12}}], "zero_point_energy_meV_per_atom": 44.1, "vibrational_free_energy_meV_per_atom": {"50 K": 44, "100 K": 41, "200 K": 26, "298 K": 2, "600 K": -113, "1000 K": -323}, "vibrational_entropy_J_per_K_mol_atoms": {"50 K": 2.8, "100 K": 8.6, "200 K": 19.4, "298 K": 27.7, "600 K": 43.9, "1000 K": 56.4}, "isochoric_heat_capacity_J_per_K_mol_atoms": {"50 K": 5.4, "100 K": 11.8, "200 K": 19.1, "298 K": 21.9, "600 K": 24.1, "1000 K": 24.6}, "isochoric_specific_heat_at_298_K_J_per_g_K": 0.428, "mean_on_site_force_constant_N_per_m": {"Ga": 166, "Si": 221, "As": 177, "S": 141}, "rms_displacement_along_one_axis_at_298_K_Å": {"Ga": 0.104, "Si": 0.099, "As": 0.1, "S": 0.103}, "rms_displacement_along_one_axis_at_0_K_Å": {"Ga": 0.045, "Si": 0.05, "As": 0.043, "S": 0.052}, "rms_displacement_by_axis_at_298_K_Å": {"Ga": {"c": 0.118, "perpendicular to c": 0.096}, "Si": {"c": 0.117, "perpendicular to c": 0.09}, "As": {"c": 0.118, "perpendicular to c": 0.089}, "S": {"c": 0.123, "perpendicular to c": 0.092}}}, "ground_state": {"method": "r²SCAN+rVV10", "program": "dft", "energy_above_hull_meV_per_atom": 82, "magnetic_order": "none"}, "notes_on_the_results": {"notes": ["The optical frequencies at Γ are without the shift of the longitudinal modes, which takes none above the highest.", "The zone's boundary is listed only where a wave doubles the cell. The softest mode there has 36% of its kinetic energy on As, 35% on Ga, 15% on S and 14% on Si, and moves the atoms mostly perpendicular to c."]}, "run_times": {"this_property": ["r²SCAN+rVV10 single point, 9 runs (4 atoms, 576 k-points): 15 to 36 s each on 4 vCPUs, summing to 4.0 min.", "r²SCAN+rVV10 single point, 48 runs: from 8 s (8 atoms, 288 k-points) to 52 s (16 atoms, 144 k-points) on 16 vCPUs, summing to 15 min.", "r²SCAN DFPT permittivity and Born charges with their ground state (4 atoms, 243 k-points, further k-points of its own for the field's response): 64 s on 4 vCPUs (Intel Xeon).", "phonopy, phonon spectrum and thermal properties from given force constants (4 atoms): 3 s on 4 vCPUs (AMD EPYC).", "phonopy, phonon density of states from given force constants (4 atoms): 2 s on 4 vCPUs (AMD EPYC).", "phonopy, phonon dispersion from given force constants (4 atoms): 2 s on 4 vCPUs (AMD EPYC).", "Together these used 4.4 vCPU-hours."]}}